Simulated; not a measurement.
{"formula": "BaCu2Ga2Al", "space_group": "Cmcm", "property": "relaxed structure and formation energy", "method": {"name": "r²SCAN", "program": "dft", "known_error": "On alloys and other crystals with few anions or none in our tests, it missed measured formation enthalpies by 0.05 eV per atom and volumes by 1.5% on average. Its competing phases and elements may have used any of our builds. Put on one zero, their energies agreed within 0.13 meV per atom in nine of ten, but about one magnetic run in fifty ended in another state."}, "notes": ["A learned potential took the relaxation's first steps, and DFT finished it. No distortion of lower symmetry was looked for, except any that an order of spins or orbitals brings, so the crystal may be unstable against one.", "The hull is built from a list of measured and predicted phases of these elements, in the same method. Most of those were relaxed by a learned potential and then loosely by DFT, which in a few left the potential's cell as it was.", "In our tests the cohesive energies of 22 transition metals missed by 0.4 eV per atom on average, and a compound carries its elements' errors in proportion.", "The states at the Fermi level are averaged over about 0.1 eV.", "The formation energy is relative to bcc Ba, fcc Cu, α-Ga and fcc Al.", "Our list of phases has no other structure of this formula, so none was compared."], "structure": {"cell": {"a": 10.745, "b": 8.102, "c": 5.155}, "sites": [["Ba", "4c", 0, 0.149, 0.25], ["Cu", "8e", 0.3007, 0, 0], ["Ga", "8g", 0.1965, 0.7744, 0.25], ["Al", "4c", 0, 0.5735, 0.25]], "relaxed_in": "r²SCAN", "before_relaxation": {"source": "a calculated one from the Open Quantum Materials Database", "space_group": "Cmcm", "cell": {"a": 10.781, "b": 8.211, "c": 5.209}, "sites": [["Ba", "4c", 0, 0.1535, 0.25], ["Cu", "8e", 0.2992, 0, 0], ["Ga", "8g", 0.1947, 0.775, 0.25], ["Al", "4c", 0, 0.5709, 0.25]]}}, "values": {"formation_energy_eV_per_atom": -0.373, "energy_above_hull_meV_per_atom": 31, "cohesive_energy_eV_per_atom": 3.56, "band_gap_eV": 0.0, "states_at_fermi_level_per_eV_per_atom": 0.23, "unenhanced_sommerfeld_coefficient_mJ_per_K2_per_mol_of_atoms": 0.53, "density_g_per_cm3": 6.38, "volume_Å3_per_atom": 18.7, "magnetic_order": "none", "dimensions_of_bonding": 3, "is_polar": false, "nearest_neighbours_Å": {"Cu–Ga": 2.5, "Cu–Al": 2.57, "Ba–Ga": 3.39}, "neighbours": {"Ba": "8 Ga (4 at 3.39, 2 at 3.42 and 2 at 3.70 Å), 3 Al (2 at 3.42 and 1 at 3.44 Å), 2 Ba at 3.53 Å and 8 Cu (4 at 3.68 and 4 at 3.79 Å)", "Cu": "4 Ga (2 at 2.50 and 2 at 2.57 Å), 2 Al at 2.57 Å, 2 Cu at 2.58 Å and 4 Ba (2 at 3.68 and 2 at 3.79 Å)", "Ga": "4 Cu (2 at 2.50 and 2 at 2.57 Å), 1 Al at 2.67 Å, 2 Ga at 2.85 Å and 4 Ba (2 at 3.39, 1 at 3.42 and 1 at 3.70 Å)", "Al": "4 Cu at 2.57 Å, 2 Ga at 2.67 Å, 2 Al at 2.84 Å and 3 Ba (2 at 3.42 and 1 at 3.44 Å)"}, "lowest_mixture_of_other_formulas": [{"formula": "BaGa2", "space_group": "P6/mmm", "share_of_atoms": 0.5, "formation_energy_eV_per_atom": -0.577, "structure_is_from": "the Materials Project"}, {"formula": "Cu9Al4", "space_group": "P-43m", "share_of_atoms": 0.433, "formation_energy_eV_per_atom": -0.23, "structure_is_from": "the Materials Project"}, {"formula": "CuAl", "space_group": "C2/m", "share_of_atoms": 0.067, "formation_energy_eV_per_atom": -0.238, "structure_is_from": "the Materials Project"}], "energy_above_that_mixture_meV_per_atom": 31}, "notes_on_the_results": {"notes": ["No lower state came from starting with parallel spins.", "Its electrons could fill whole bands, but these overlap the next by at least 0.91 eV."]}, "run_times": {"relaxation_and_ground_state": ["The learned potential PET-MAD, first guess at the structure, which DFT may not use (12 atoms): 14 s on 4 vCPUs (AMD EPYC).", "r²SCAN single point, 4 runs (12 atoms): from 12 s (180 k-points, light settings) to 24 s (180 k-points, spin-polarised, light settings) on 4 vCPUs (AMD EPYC), summing to 75 s.", "r²SCAN single point (12 atoms, 420 k-points): 10 s on 16 vCPUs (AMD EPYC).", "r²SCAN relaxation, 2 runs (12 atoms): 12 s (420 k-points, 4 steps) and 13 s (192 k-points, 5 steps) on 16 vCPUs (AMD EPYC).", "r²SCAN single point with band energies (12 atoms, 192 k-points, bands at 180 k-points): 16 s on 16 vCPUs (AMD EPYC).", "Together these used 20 vCPU-minutes."]}}